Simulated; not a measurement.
{"formula": "Sr2AuSn", "space_group": "P4/mmm", "property": "electric field gradients and quadrupole couplings", "method": {"name": "r²SCAN", "program": "dft", "known_error": "These runs use's own PAW data, which differ from the ground state's."}, "notes": ["The gradients are for atoms at rest. Vzz is the tensor's principal value of largest size. A coupling is the size of eQVzz/h, for the isotope's tabulated quadrupole moment Q (Stone, IAEA, INDC(NDS)-0833, 2021).", "Spin–orbit coupling is left out, which can move the gradients at and beside Au and Sn. In our tests it moved some heavy elements' by next to nothing, and Bi's in Bi₂Se₃ by over half."], "caution": "Some of these results are doubtful; see the notes after them.", "values": {"sites": {"Sr": {"Vzz_1e21_V_per_m2": -3.82, "asymmetry": 0.61, "isotope": "87Sr", "quadrupole_coupling_size_MHz": 28.2, "highest_NQR_line_MHz": 4.55}, "Au": {"Vzz_1e21_V_per_m2": 2.68, "asymmetry": 0.0, "Vzz_axis": "along c (towards a neighbouring Au)", "isotope": "197Au", "quadrupole_coupling_size_MHz": 35.5, "highest_NQR_line_MHz": 17.7}, "Sn": {"Vzz_1e21_V_per_m2": 20.2, "asymmetry": 0.0}}}, "structure": {"cell": {"a": 5.693, "c": 3.777}, "sites": [["Sr", "2e", 0, 0.5, 0.5], ["Au", "1a", 0, 0, 0], ["Sn", "1c", 0.5, 0.5, 0]], "relaxed_in": "r²SCAN", "starting_structure": "a calculated one from the Alexandria database"}, "ground_state": {"method": "r²SCAN", "program": "dft", "energy_above_hull_meV_per_atom": 85, "magnetic_order": "none"}, "notes_on_the_results": {"notes": ["By Löwdin's projections in the DFT code, Au's d orbitals hold 9.76 electrons, and dxy + dx²−y² − (dxz + dyz)/2 − dz² is 0.00, with z along the axis of Vzz. These counts move charge from anions to cations, so they compare only between sites with like neighbours, and to about 0.03 electron. A positive imbalance makes Vzz more positive, but uneven p orbitals, which aren't counted, often outweigh it.", "The gradient at Au is less sure than the known error says. Those of linear gold(I) were 11 to 38% too small, and those of square-planar gold(III) up to 1.9 mm/s off, most of all where the measured one is near zero.", "At Sr and Sn, a coarser mesh of k-points may change the gradient by up to a quarter, or by 0.04 × 10²¹ V/m² where it is small."]}, "run_times": {"this_property": ["r²SCAN single point with electric field gradients (4 atoms, 8,000 k-points): 50 s on 4 vCPUs (Intel Xeon).", "r²SCAN single point with electric field gradients on a coarser k-mesh as a check (4 atoms, 3,000 k-points): 72 s on 4 vCPUs (Intel Xeon).", "r²SCAN single point (4 atoms, 1,764 k-points): 38 s on 4 vCPUs (Intel Xeon).", "Together these used 11 vCPU-minutes."]}}